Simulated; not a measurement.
{"formula": "NiV2O6", "space_group": "P-31m", "property": "infrared spectrum", "method": {"name": "r²SCAN+U (U = 2.4 eV on Ni and 1 eV on V), from the harmonic vibrations at Γ and the Born charges, with those charges from Berry phases, and with the electronic permittivity in HSE06", "program": "dft", "known_error": "In our tests of r²SCAN on 200 measured infrared and Raman lines of 41 crystals, half of the frequencies were within 1.6% and nine in ten within 7%, soft ones worst, but no intensity was compared with a measurement; none of those tests was on a magnet."}, "notes": ["In our tests HSE06's electronic permittivity was 5% below the measured one in MnO, and 7 to 25% below PBEsol+U's in four oxides.", "By symmetry, the optical modes are 2A1g + 4Eg, seen in Raman spectra alone; 3A2u + 4Eu, seen in infrared spectra alone; and A1u + 2A2g, seen in neither.", "Only a few kinds of bond are examined in naming a mode's motion, so it may also stretch others.", "The lines are at their harmonic, transverse frequencies, and a negative one is imaginary. Stability away from Γ wasn't calculated. Intensities are areas, averaged over directions and for a mole of the formula as it's written. A relative one has the largest as 100, and is null where symmetry forbids the line. Brackets give the direction of the field that is absorbed. Only the main shares of the kinetic energy are given.", "The remaining notes are on the crystal's structure and ground state.", "In our tests on oxides of divalent Mn or Ni, the gap in r²SCAN with a U was mostly too narrow, by up to 1.8 eV.", "r²SCAN+U can choose the wrong magnetic order, or give one to a crystal that really has none."], "caution": "Some of these results are doubtful; see the notes after them.", "values": {"infrared_active_lines": 7, "strongest_line_cm-1": null, "as_calculated_for_the_unstable_structure": {"strongest_line_cm-1": null, "its_intensity_km_per_mol": null, "total_intensity_km_per_mol": 21793, "highest_polar_longitudinal_frequency_cm-1": 776, "lines": [{"frequency_cm-1": -306, "symmetry": "A2g", "relative_intensity": null, "raman_active": false, "kinetic_energy": "V 95%", "motion": "stretches V–O"}, {"frequency_cm-1": -260, "symmetry": "Eu (⊥ c)", "relative_intensity": 100, "raman_active": false, "kinetic_energy": "O 56%, V 44%", "motion": "stretches V–O"}, {"frequency_cm-1": 214, "symmetry": "A2u (∥ c)", "relative_intensity": 2, "raman_active": false, "kinetic_energy": "Ni 71%, O 25%"}, {"frequency_cm-1": 232, "symmetry": "Eu (⊥ c)", "relative_intensity": 2, "raman_active": false, "kinetic_energy": "Ni 77%"}, {"frequency_cm-1": 283, "symmetry": "Eg", "relative_intensity": null, "raman_active": true, "kinetic_energy": "O 94%"}, {"frequency_cm-1": 334, "symmetry": "A2u (∥ c)", "relative_intensity": 0, "raman_active": false, "kinetic_energy": "O 80%"}, {"frequency_cm-1": 392, "symmetry": "Eg", "relative_intensity": null, "raman_active": true, "kinetic_energy": "V 78%, O 22%"}, {"frequency_cm-1": 420, "symmetry": "A1g", "relative_intensity": null, "raman_active": true, "kinetic_energy": "O 100%"}, {"frequency_cm-1": 440, "symmetry": "A2g", "relative_intensity": null, "raman_active": false, "kinetic_energy": "O 95%"}, {"frequency_cm-1": 442, "symmetry": "Eu (⊥ c)", "relative_intensity": 8, "raman_active": false, "kinetic_energy": "O 100%"}, {"frequency_cm-1": 490, "symmetry": "Eg", "relative_intensity": null, "raman_active": true, "kinetic_energy": "O 94%", "motion": "stretches V–O"}, {"frequency_cm-1": 552, "symmetry": "Eu (⊥ c)", "relative_intensity": 2, "raman_active": false, "kinetic_energy": "O 96%", "motion": "stretches V–O"}, {"frequency_cm-1": 584, "symmetry": "A2u (∥ c)", "relative_intensity": 9, "raman_active": false, "kinetic_energy": "O 57%, V 42%", "motion": "stretches V–O"}, {"frequency_cm-1": 639, "symmetry": "Eg", "relative_intensity": null, "raman_active": true, "kinetic_energy": "O 90%", "motion": "stretches V–O"}, {"frequency_cm-1": 715, "symmetry": "A1u", "relative_intensity": null, "raman_active": false, "kinetic_energy": "O 100%", "motion": "stretches V–O"}, {"frequency_cm-1": 715, "symmetry": "A1g", "relative_intensity": null, "raman_active": true, "kinetic_energy": "O 100%", "motion": "stretches V–O"}]}}, "structure": {"cell": {"a": 4.826, "c": 4.372}, "sites": [["Ni", "1a", 0, 0, 0], ["V", "2d", "1/3", "2/3", 0.5], ["O", "6k", 0.3536, 0, 0.2678]], "relaxed_in": "r²SCAN+U (U = 2.4 eV on Ni and 1 eV on V)", "starting_structure": "a calculated one from the Open Quantum Materials Database"}, "ground_state": {"method": "r²SCAN+U", "program": "dft", "energy_above_hull_meV_per_atom": 90, "magnetic_order": "antiferromagnetic"}, "notes_on_the_results": {"notes": ["The mode at 260i cm⁻¹ would give the strongest line if its frequency were real. No line or strength counts as a value, since the structure is unstable.", "The Born charges, as means over directions and each element's atoms, are 2.61 for Ni, 7.80 for V and −3.03 for O. A line's dipole needn't follow from the mean Born charges, since their principal values run from 3.60 to 9.90 for V and from −5.31 to −1.06 for O.", "An imaginary frequency means that in r²SCAN+U the crystal would distort along that vibration. Moving the atoms along the vibration at 306i cm⁻¹ would lower the space group to P-3.", "The remaining notes are on the crystal's structure and ground state.", "Another structure of this formula, a measured one (COD 2002496) in space group P-1, lies 90 meV per atom below the crystal."]}, "run_times": {"this_property": ["r²SCAN+U finite-difference Γ-point phonons with their ground state (18 atoms, 108 k-points, spin-polarised): 1.7 min on 16 vCPUs (AMD EPYC).", "r²SCAN+U single point with Berry-phase polarisation (18 atoms, 144 k-points, spin-polarised): 11 s on 4 vCPUs (AMD EPYC).", "r²SCAN+U single point with Berry-phase polarisation, 6 runs (18 atoms, 144 k-points, spin-polarised): 12 to 17 s each on 16 vCPUs (AMD EPYC), summing to 89 s.", "HSE06 single point (18 atoms, 32 k-points, spin-polarised): 14 s on 16 vCPUs (AMD EPYC).", "HSE06 DFPT permittivity and Born charges with their ground state (18 atoms, 32 k-points, further k-points of its own for the field's response, spin-polarised): 3.5 min on 16 vCPUs (AMD EPYC).", "Together these used 1.9 vCPU-hours."]}}